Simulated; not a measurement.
{"material": "amorphous SiO₂/largely crystalline HfO₂ with an oxide layer of 75% Sr and 25% Ga", "family": "dipole layers between amorphous silica and largely crystalline hafnia", "design": {"dopant": "Sr", "codopant": "Ga", "share": 25}, "added_cations_1e14_per_cm2": {"Ga": 1.81, "Sr": 5.44}, "method": "Learned potentials made this structure. NEP89 quenched the two films, and PET-MAD relaxed them, and then, with every mass set to 25 u, melted the middle of the stack at 5000 K, held it at 3200 K for 4.5 ps, cooled it to 1400 K in 9 ps and then to 100 K, and relaxed it. r²SCAN at 500 eV (PAW, Γ point, dipole correction) then relaxed it for up to 12 steps, towards 0.12 eV/Å. Atoms tagged 0 stayed where the potentials put them, and those tagged 2 moved as one body. The undoped stacks' and crystalline oxides' values were calculated beforehand in the DFT code, with the same PAW files. A threshold shift is the vacuum step of a blank, which is the same stack with a layer of HfO₂, less this stack's.", "check_against_measurements": "This method missed its check: for six elements, differences between mean shifts were 0.32 V off, where 0.25 was allowed and predicting no change gives 0.44. That supports a large change's direction, and not its size. The other quantities are unchecked. No measured shift was compared for Ga. Measured with Sr alone, in other stacks: the most negative of five caps of unknown dose (Kirsch et al., Applied Physics Letters, 2008), whose shifts were 0.25 to 0.6 V in size (Sivasubramani et al., VLSI Symposium 2007).", "limits": "There is no silicon channel, gate metal or fixed charge, and the layer was put at the interface by hand. The potentials have no explicit long-range electrostatics. PET-MAD's energies favour large dipoles more than r²SCAN's do, so it probably exaggerates differences between layers. The slab's free faces can set its gap. The melt's height is fixed by an assumed volume for each oxide, which the added thickness mostly repeats.", "note": "This is one small glass. Its step scatters from glass to glass by 0.6 to 1.2 V, depending on the layer, so only the mean of many is a prediction. A state's shares are as the DFT code divides it among the atoms, and another division would give other shares.", "zero_of_the_shifts": "The blank only adds HfO₂ to HfO₂, which should shift nothing, yet its vacuum step lies 0.26 ± 0.05 V from that of the stack with no layer, for an unknown cause. So the zero of these shifts is unsure by about that much, and those from the blank were mostly more negative than the measured ones.", "threshold_shift_of_all_cells_V": {"mean": -0.777, "standard_error": 0.074, "cells": 128, "mean_from_the_stack_with_no_layer": -0.512}, "r2SCAN": {"vacuum_step_hafnia_less_silica_eV": -0.282, "slab_gap_eV": 3.708, "highest_filled_state_shares": {"O": 0.95, "Si": 0.03, "Hf": 0.0, "Sr": 0.02, "Ga": 0.0}, "lowest_empty_state_shares": {"O": 0.56, "Si": 0.11, "Hf": 0.01, "Sr": 0.03, "Ga": 0.28}, "threshold_shift_V": -0.669, "largest_force_left_eV_per_angstrom": 0.108, "dopants": {"Ga": {"effective_coordination_number": 3.94, "oxygen_bond_angstrom": 1.897, "share_of_its_oxygens_on_Si": 0.62, "share_of_its_oxygens_on_Hf": 0.38}, "Sr": {"effective_coordination_number": 5.01, "oxygen_bond_angstrom": 2.52, "share_of_its_oxygens_on_Si": 0.57, "share_of_its_oxygens_on_Hf": 0.5}}, "Si_O_Si_bridges": 42, "oxygens_on_one_Si": 13, "O_O_bonds": 0}, "structure_from_the_learned_potentials": {"cell_angstrom": [10.5, 10.5, 29.0], "elements": "O O O O Si O O Si O O O Si O O Si O O Si O O O O O O O O O O Si O Si O Si O O Si O Si O O O O Si O Si O O Si O O Si Si Si O O Si O O O O O Si Si O Si Si O Si Si Si O O O O O O O O O O Hf Hf Hf Hf Hf O Hf O O Hf Hf O O O O O O O O Hf O O O Hf Hf O Hf O O Hf Hf O Hf O O Hf O O O O O O Hf O O Hf Hf Hf O O Hf Hf Hf O Hf O O O O O O O O O Sr O Sr O O O O Sr Sr Sr Ga Ga O O Sr O O", "tags": "01000010101100001000110010110110011101110110101010101000111111100011011021212121222121112212122222112212122111122221211112211211211122221111122111111111111111111", "positions_angstrom": [[1.927, 1.31, 7.67], [5.829, 1.007, 11.837], [3.949, 4.829, 5.899], [0.362, 1.265, 5.549], [1.901, 1.433, 6.037], [4.692, 8.739, 5.415], [5.848, 6.901, 11.672], [2.369, 4.428, 6.029], [8.6, 6.772, 14.978], [0.579, 6.617, 7.473], [8.536, 4.122, 15.108], [6.276, 7.325, 10.176], [9.398, 4.539, 7.25], [5.057, 4.369, 8.1], [8.849, 8.543, 6.094], [2.846, 0.21, 5.523], [0.61, 0.41, 12.399], [0.757, 1.27, 8.786], [10.086, 7.746, 5.373], [2.122, 8.178, 5.894], [8.637, 0.809, 13.438], [6.306, 5.365, 16.043], [7.41, 8.107, 5.462], [7.438, 3.297, 8.475], [5.0, 2.202, 9.396], [5.612, 6.641, 6.708], [7.304, 8.656, 10.12], [3.107, 0.232, 11.255], [5.364, 5.053, 6.669], [6.85, 5.303, 13.477], [3.761, 3.26, 12.958], [6.166, 9.104, 7.533], [8.04, 3.655, 6.998], [1.696, 4.711, 11.35], [10.437, 5.152, 9.546], [8.395, 7.836, 9.163], [9.86, 1.13, 7.982], [8.922, 8.332, 15.475], [3.814, 2.563, 11.469], [1.07, 2.454, 9.889], [2.357, 2.89, 5.475], [7.422, 6.479, 9.295], [10.321, 7.972, 11.384], [6.804, 4.389, 6.188], [0.141, 5.058, 11.169], [1.598, 4.3, 7.484], [4.902, 6.975, 14.108], [5.981, 8.136, 6.225], [9.292, 8.997, 12.12], [1.528, 5.65, 5.274], [4.63, 1.125, 10.755], [9.491, 1.085, 6.395], [6.013, 3.482, 9.231], [8.904, 10.156, 5.943], [3.611, 9.394, 7.721], [0.962, 7.053, 5.955], [4.283, 4.829, 12.695], [1.323, 8.601, 11.486], [9.832, 7.837, 9.872], [0.9, 10.444, 9.737], [6.207, 4.179, 10.624], [9.753, 10.206, 13.139], [5.421, 5.964, 12.97], [8.875, 8.168, 7.669], [4.966, 9.235, 8.612], [0.256, 5.11, 7.988], [4.94, 7.736, 9.356], [7.567, 5.389, 14.994], [3.306, 9.262, 6.121], [1.607, 10.199, 11.191], [5.014, 10.328, 9.732], [8.444, 2.309, 6.175], [2.569, 6.62, 23.664], [0.495, 0.12, 18.036], [2.565, 1.371, 23.667], [2.598, 0.305, 20.111], [6.067, 9.06, 23.722], [2.863, 1.482, 15.991], [4.314, 1.41, 21.712], [4.776, 3.035, 17.106], [9.568, 5.249, 22.192], [4.317, 2.664, 23.297], [0.818, 7.912, 23.294], [9.585, 4.187, 18.287], [7.816, 7.913, 23.294], [5.915, 2.879, 19.529], [0.88, 6.689, 19.554], [9.453, 0.21, 20.106], [7.816, 1.413, 21.712], [0.817, 2.662, 23.295], [0.884, 1.357, 19.557], [2.568, 9.061, 23.726], [2.458, 7.467, 15.82], [0.819, 4.134, 21.906], [0.813, 1.412, 21.71], [2.567, 3.812, 23.724], [9.566, 6.617, 23.664], [7.814, 6.663, 21.71], [2.846, 4.775, 15.865], [4.106, 6.49, 15.952], [6.065, 6.62, 23.664], [9.567, 3.808, 23.718], [0.493, 5.676, 17.924], [2.569, 10.499, 22.198], [9.32, 9.49, 18.439], [6.067, 1.371, 23.667], [6.067, 5.249, 22.193], [4.822, 2.67, 14.02], [2.503, 2.517, 18.875], [7.929, 6.784, 19.586], [4.365, 1.419, 19.514], [7.817, 9.386, 21.906], [6.067, 10.5, 22.197], [9.568, 9.057, 23.718], [6.068, 3.811, 23.721], [7.701, 1.672, 19.542], [4.315, 6.661, 21.707], [7.376, 8.433, 18.574], [4.889, 8.163, 16.937], [7.839, 3.039, 17.868], [6.068, 5.795, 19.936], [4.317, 4.134, 21.907], [4.317, 7.911, 23.294], [7.896, 0.401, 17.903], [4.622, 0.2, 17.998], [7.817, 2.664, 23.295], [6.171, 9.634, 17.19], [6.116, 4.346, 17.985], [4.317, 9.384, 21.908], [2.556, 5.442, 20.099], [2.405, 3.146, 16.913], [4.035, 6.614, 19.562], [9.569, 10.499, 22.195], [0.821, 9.385, 21.908], [2.567, 5.249, 22.194], [7.816, 4.136, 21.905], [6.131, 0.384, 20.114], [9.586, 5.405, 20.084], [9.737, 2.674, 19.595], [9.76, 7.937, 19.644], [9.934, 9.266, 14.501], [9.567, 1.367, 23.667], [0.816, 6.66, 21.71], [0.352, 3.184, 16.974], [3.148, 4.024, 9.651], [9.792, 8.28, 16.828], [6.354, 9.819, 13.391], [9.92, 3.746, 11.844], [7.517, 9.088, 15.612], [2.516, 7.825, 19.086], [7.962, 5.511, 18.084], [7.374, 2.99, 12.368], [0.699, 5.905, 15.492], [2.574, 9.513, 17.101], [4.671, 1.834, 15.663], [1.135, 2.85, 11.828], [4.434, 5.625, 17.922], [5.908, 0.506, 15.595], [8.645, 1.807, 15.862], [2.177, 3.008, 13.338], [10.264, 6.446, 11.957]]}, "structure_after_r2SCAN": {"cell_angstrom": [10.5, 10.5, 29.0], "elements": "O O O O Si O O Si O O O Si O O Si O O Si O O O O O O O O O O Si O Si O Si O O Si O Si O O O O Si O Si O O Si O O Si Si Si O O Si O O O O O Si Si O Si Si O Si Si Si O O O O O O O O O O Hf Hf Hf Hf Hf O Hf O O Hf Hf O O O O O O O O Hf O O O Hf Hf O Hf O O Hf Hf O Hf O O Hf O O O O O O Hf O O Hf Hf Hf O O Hf Hf Hf O Hf O O O O O O O O O Sr O Sr O O O O Sr Sr Sr Ga Ga O O Sr O O", "tags": "01000010101100001000110010110110011101110110101010101000111111100011011021212121222121112212122222112212122111122221211112211211211122221111122111111111111111111", "positions_angstrom": [[1.927, 1.31, 7.67], [5.876, 0.978, 11.813], [3.949, 4.829, 5.899], [0.362, 1.265, 5.549], [1.901, 1.433, 6.037], [4.692, 8.739, 5.415], [5.866, 6.882, 11.542], [2.369, 4.428, 6.029], [8.843, 6.695, 14.746], [0.579, 6.617, 7.473], [8.646, 4.021, 14.752], [6.3, 7.294, 10.071], [9.398, 4.539, 7.25], [5.057, 4.369, 8.1], [8.849, 8.543, 6.094], [2.846, 0.21, 5.523], [0.729, 0.399, 12.309], [0.757, 1.27, 8.786], [10.086, 7.746, 5.373], [2.122, 8.178, 5.894], [8.77, 0.797, 13.332], [6.554, 5.409, 15.815], [7.41, 8.107, 5.462], [7.438, 3.297, 8.475], [5.012, 2.195, 9.38], [5.612, 6.641, 6.708], [7.358, 8.599, 10.084], [3.162, 0.229, 11.137], [5.364, 5.053, 6.669], [7.01, 5.317, 13.255], [3.88, 3.286, 12.945], [6.166, 9.104, 7.533], [8.04, 3.655, 6.998], [1.791, 4.685, 11.34], [10.5, 5.094, 9.555], [8.438, 7.77, 9.143], [9.86, 1.13, 7.982], [9.075, 8.254, 15.271], [3.845, 2.542, 11.47], [1.093, 2.406, 9.916], [2.357, 2.89, 5.475], [7.43, 6.438, 9.191], [10.415, 7.934, 11.296], [6.804, 4.389, 6.188], [0.231, 5.019, 11.18], [1.598, 4.3, 7.484], [5.186, 7.047, 13.978], [5.981, 8.136, 6.225], [9.382, 9.028, 11.919], [1.528, 5.65, 5.274], [4.679, 1.118, 10.741], [9.491, 1.085, 6.395], [6.022, 3.482, 9.237], [8.904, 10.156, 5.943], [3.611, 9.394, 7.721], [0.962, 7.053, 5.955], [4.368, 4.862, 12.663], [1.416, 8.567, 11.388], [9.888, 7.697, 9.811], [0.92, 10.396, 9.662], [6.227, 4.158, 10.632], [9.85, 10.187, 12.984], [5.553, 5.957, 12.849], [8.875, 8.168, 7.669], [4.966, 9.235, 8.612], [0.256, 5.11, 7.988], [4.943, 7.728, 9.307], [7.785, 5.358, 14.732], [3.306, 9.262, 6.121], [1.677, 10.17, 11.09], [5.096, 10.326, 9.713], [8.444, 2.309, 6.175], [2.961, 6.841, 23.27], [0.78, 0.318, 17.609], [2.957, 1.592, 23.273], [2.972, 0.52, 19.699], [6.459, 9.281, 23.328], [3.074, 1.623, 15.83], [4.706, 1.631, 21.318], [5.098, 2.954, 17.032], [9.959, 5.47, 21.798], [4.709, 2.885, 22.902], [1.21, 8.133, 22.9], [9.958, 4.375, 17.95], [8.208, 8.134, 22.9], [6.355, 3.072, 19.304], [1.314, 6.845, 19.185], [9.816, 0.395, 19.715], [8.208, 1.634, 21.318], [1.209, 2.883, 22.901], [1.239, 1.525, 19.189], [2.96, 9.282, 23.332], [2.898, 7.674, 15.6], [1.21, 4.355, 21.512], [1.205, 1.633, 21.316], [2.959, 4.033, 23.33], [9.958, 6.838, 23.27], [8.206, 6.884, 21.316], [3.212, 4.953, 15.53], [4.452, 6.563, 15.834], [6.457, 6.84, 23.27], [9.959, 4.029, 23.324], [0.922, 5.795, 17.546], [2.961, 10.72, 21.803], [9.675, 9.631, 18.103], [6.459, 1.592, 23.273], [6.459, 5.47, 21.799], [5.011, 2.729, 13.956], [2.776, 2.776, 18.585], [8.356, 6.938, 19.228], [4.723, 1.684, 19.092], [8.208, 9.607, 21.512], [6.459, 10.72, 21.803], [9.96, 9.278, 23.324], [6.46, 4.032, 23.327], [8.079, 1.819, 19.172], [4.707, 6.882, 21.313], [7.764, 8.613, 18.353], [5.222, 8.043, 17.267], [8.213, 3.174, 17.548], [6.47, 5.966, 19.528], [4.709, 4.355, 21.513], [4.708, 8.132, 22.9], [8.21, 0.502, 17.492], [4.908, 0.31, 17.706], [8.209, 2.885, 22.901], [6.467, 9.69, 17.066], [6.487, 4.474, 17.78], [4.709, 9.605, 21.514], [2.964, 5.708, 19.732], [2.716, 3.36, 16.638], [4.482, 6.904, 19.109], [9.96, 10.72, 21.801], [1.213, 9.606, 21.514], [2.959, 5.47, 21.8], [8.208, 4.356, 21.511], [6.504, 0.551, 19.681], [9.979, 5.578, 19.696], [10.13, 2.853, 19.228], [10.167, 8.106, 19.295], [10.069, 9.185, 14.276], [9.959, 1.588, 23.273], [1.208, 6.881, 21.316], [0.684, 3.351, 16.592], [3.13, 3.921, 9.59], [10.022, 8.268, 16.567], [6.438, 9.662, 13.235], [10.034, 3.712, 11.871], [7.636, 8.929, 15.435], [2.832, 8.047, 18.732], [8.337, 5.66, 17.71], [7.426, 2.912, 12.413], [1.121, 6.202, 15.147], [2.881, 9.708, 16.877], [4.913, 1.77, 15.555], [1.246, 2.825, 11.862], [4.66, 5.517, 17.701], [5.897, 0.263, 15.325], [9.343, 1.928, 15.64], [2.295, 3.034, 13.365], [10.386, 6.436, 11.945]]}, "run_times": ["melt and quench of 2 cells with the learned potential PET-MAD, 64 runs (161 atoms): 2,079 to 7,228 s each on 4 vCPUs (AMD EPYC, Intel Xeon).", "r²SCAN relaxation, 128 runs (161 atoms): 100 to 903 s each on 16 vCPUs (AMD EPYC, Intel Xeon).", "HSE06 single point, 4 runs (161 atoms): 386 to 603 s each on 16 vCPUs (AMD EPYC)."]}